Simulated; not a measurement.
{"formula": "AgZn2GaO4", "space_group": "I-42m", "property": "surface energy and band edges", "of": {"face": "(1 1 2)", "terminations": ["O, with AgZn2Ga at 1.85 Å beneath it as cut", "2 O, with O at 0.34 Å beneath it as cut"]}, "method": {"name": "r²SCAN on a slab", "program": "dft"}, "notes": ["The cut parts a slightly buckled plane of atoms, and a face that ends in the whole plane can have very different values.", "The cut breaks 10.6 Zn–O (1.99 Å) and 5.3 Ag–O (2.31 Å) bonds per nm², for the two new faces together.", "The slab's two sides differ, so its energy and stress are their means, and any pair of numbers is in the order of the terminations.", "The slab is bare and stoichiometric. A learned potential (PET-OMat) chose its cut.", "The remaining notes are on the crystal's structure and ground state.", "r²SCAN puts Cu's and Ag's filled d levels too high, so such a compound's gap is typically 0.8 to 1.5 eV too narrow, and can close."], "caution": "Some of these results are doubtful; see the notes after them.", "values": {"mean_surface_energy_J_per_m2": null, "ionisation_energy_eV": null, "electron_affinity_eV": null}, "structure": {"cell": {"a": 4.84, "c": 8.588}, "sites": [["Ag", "2a", 0, 0, 0], ["Zn", "4d", 0, 0.5, 0.25], ["Ga", "2b", 0, 0, 0.5], ["O", "8i", 0.2091, 0.2091, 0.3637]], "relaxed_in": "r²SCAN", "starting_structure": "a calculated one from the Alexandria database", "slab": {"atoms": 48, "thickness_A": 16.1, "surface_cell": {"a": 5.49, "b": 6.85, "gamma": 90.0}}}, "ground_state": {"method": "r²SCAN", "program": "dft", "energy_above_hull_meV_per_atom": 79, "magnetic_order": "none"}, "notes_on_the_results": {"notes": ["As cut, the slab has an electric field inside, from a polar cut or from charge that passes between its sides, and it wasn't relaxed. Another termination of this face needn't have one. Such a field tilts a slab's levels, and makes its energy depend on its thickness. So its figures are unreliable, and none is given as a value."], "on_the_method": {"known_error": "None applies, since it gives no value."}}, "run_times": {"this_property": ["The learned potential PET-OMat, first guess at the structure, which DFT may not use (8 atoms): 7 s on 4 vCPUs (Intel Xeon).", "The learned potential PET-OMat, screening and relaxations of candidate slabs, 4 runs (at most 128 atoms): from 56 s (1 face) to 9.3 min (12 faces) on 16 vCPUs (AMD EPYC), summing to 13 min.", "r²SCAN relaxation in a fixed cell, 2 runs (cell with vacuum): 74 s (32 atoms, 25 k-points, 7 steps) and 89 s (48 atoms, 15 k-points, 5 steps) on 4 vCPUs.", "r²SCAN single point (48 atoms, 18 k-points, cell with vacuum): 4 s on one H100 GPU.", "r²SCAN single point, 3 runs: from 7 s (8 atoms, 360 k-points) to 30 s (8 atoms, 390 k-points) on 4 vCPUs, summing to 60 s.", "r²SCAN single point (32 atoms, 36 k-points, cell with vacuum): 14 s on 16 vCPUs (Intel Xeon 6975P-C).", "r²SCAN relaxation in a fixed cell, 4 runs (cell with vacuum): from 14 s (24 atoms, 25 k-points, 6 steps) to 76 s (80 atoms, 15 k-points, 6 steps) on 16 vCPUs (AMD EPYC), summing to 2.5 min.", "r²SCAN single point, 7 runs (cell with vacuum): from 16 s (48 atoms, 8 k-points) to 81 s (48 atoms, 80 k-points) on 16 vCPUs (AMD EPYC), summing to 4.8 min.", "r²SCAN single point, 5 runs: from 18 s (8 atoms, 288 k-points) to 2.2 min (8 atoms, 2,000 k-points) on 4 vCPUs (AMD EPYC), summing to 4.1 min.", "r²SCAN single point with band energies, 3 runs (cell with vacuum): from 39 s (40 atoms, 36 k-points, bands at 28 k-points) to 1.8 min (80 atoms, 18 k-points, bands at 18 k-points) on 16 vCPUs (AMD EPYC), summing to 3.4 min.", "r²SCAN single point with band energies (8 atoms, 6×6×6 k-mesh, bands at 1 k-point): 8 s on 4 vCPUs (AMD EPYC).", "HSE06 single point, 4 runs: from 19 s (8 atoms, 6×6×6 k-mesh) to 2.5 min (48 atoms, 8 k-points, cell with vacuum) on 16 vCPUs (AMD EPYC), summing to 4.2 min.", "Together these used 8.1 vCPU-hours and 4 s of an H100.", "These runs were for 4 cuts of its faces together."]}}